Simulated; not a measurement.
{"material": "amorphous Ni₄₈Co₂₉B₁₂Fe₁₁", "nominal_atomic_percent": {"B": 12.0, "Co": 29.0, "Fe": 11.0, "Ni": 48.0}, "how_its_cells_were_made": "The learned potential PET-OMat-S 1.0 cooled 4 melts of about 100 atoms (starting temperature 2800 to 2900 K) at 78 to 80 K/ps, with its pressure corrected to DFT's, to 45% of their starting temperature, and then to 300 K in a few ps. VASP, in r²SCAN at one k-point, with collinear spin from a ferromagnetic start, then relaxed each glass's atoms and volume at 0 K. So fast a quench leaves more disorder than a real glass has, and the composition may really crystallise or unmix.", "cell": "Number 3 of 4. One cell's values scatter about the glass's.", "atoms_in_the_cell": {"B": 12, "Co": 28, "Fe": 11, "Ni": 47}, "structure": {"method": "A learned potential's quench, relaxed in r²SCAN by VASP.", "cubic_cell_side_angstrom": 10.037, "positions_angstrom": {"B": [[3.27, 6.03, 7.28], [1.05, 1.39, 6.66], [6.68, 1.7, 6.05], [4.07, 6.91, 4.08], [7.82, 0.76, 0.36], [4.4, 4.51, 1.39], [0.33, 6.63, 8.09], [9.58, 9.0, 0.02], [4.0, 8.91, 7.63], [7.18, 5.34, 2.03], [7.57, 8.54, 3.49], [1.57, 5.71, 1.15]], "Co": [[8.95, 4.14, 5.71], [1.13, 0.05, 0.67], [7.57, 8.86, 9.96], [7.87, 2.65, 7.49], [7.52, 0.12, 7.13], [8.71, 7.97, 7.75], [6.65, 3.92, 5.94], [6.96, 2.25, 1.36], [7.51, 2.41, 4.06], [3.82, 2.7, 2.24], [5.32, 8.8, 3.1], [2.44, 5.88, 5.13], [2.68, 3.24, 4.15], [3.56, 0.73, 4.26], [6.6, 4.26, 8.53], [9.28, 7.01, 9.79], [0.02, 9.7, 6.78], [2.91, 8.52, 4.42], [5.07, 3.0, 0.02], [4.17, 7.57, 6.06], [3.5, 4.16, 6.38], [8.54, 2.9, 9.81], [6.3, 8.09, 6.85], [6.63, 1.47, 8.96], [5.29, 8.09, 0.75], [9.9, 2.61, 3.79], [8.53, 3.75, 2.3], [3.08, 1.89, 6.31]], "Fe": [[3.29, 7.81, 2.25], [0.1, 2.91, 7.96], [2.98, 5.19, 2.86], [5.0, 2.55, 4.86], [3.48, 0.07, 1.99], [8.94, 6.88, 3.89], [9.34, 1.39, 1.76], [6.92, 6.74, 8.76], [6.23, 7.23, 4.62], [9.16, 0.07, 3.91], [4.06, 0.99, 8.44]], "Ni": [[0.66, 8.41, 4.97], [5.23, 6.25, 2.59], [4.39, 7.2, 8.56], [1.32, 7.69, 0.91], [5.02, 0.26, 6.33], [1.25, 0.89, 4.77], [9.93, 6.45, 6.05], [0.83, 2.37, 0.16], [6.8, 0.11, 4.69], [0.91, 8.58, 8.73], [1.88, 7.44, 6.91], [9.19, 0.62, 8.98], [1.34, 4.99, 7.29], [9.32, 8.57, 1.96], [5.83, 5.5, 0.44], [3.63, 6.25, 0.67], [2.09, 6.32, 9.06], [1.31, 9.4, 2.88], [5.35, 0.49, 0.67], [5.88, 3.86, 2.62], [4.16, 4.76, 8.69], [8.93, 5.15, 7.98], [1.11, 3.2, 5.81], [0.41, 4.71, 9.78], [7.3, 9.95, 2.13], [7.63, 6.15, 6.22], [0.45, 4.93, 4.12], [2.7, 4.06, 0.47], [1.62, 0.85, 8.45], [8.07, 5.07, 0.28], [8.29, 8.45, 5.48], [2.54, 9.66, 6.54], [9.62, 5.91, 1.86], [5.18, 2.7, 7.36], [7.31, 7.29, 1.87], [3.22, 9.06, 9.65], [0.96, 3.89, 2.04], [1.27, 6.95, 3.18], [4.8, 5.07, 4.63], [3.03, 1.62, 0.32], [2.52, 3.07, 8.36], [1.69, 1.67, 2.48], [9.12, 1.62, 5.85], [5.4, 5.69, 6.92], [5.53, 1.26, 2.97], [7.37, 5.1, 4.03], [5.64, 9.31, 8.66]]}}, "density": {"method": "The volume that VASP's r²SCAN gave after the learned potential's quench.", "known_error": "Against 31 measured amorphous metals it was 3% high on average, and its root-mean-square error in a change was 9%.", "g_per_cm3": 8.46}}